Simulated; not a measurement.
{"series": "Permittivity and gap: perovskite CaTiO₃ with 4 La for Ca in 8 formula units, made neutral, with its cations in a quasi-random order, stress-free", "what_changes": "what makes it neutral", "about": "These values are gathered from the members' own records, and the series may have further members that aren't given here. A pair of members is compared in the methods that have both. The methods disagree on it if two put it in opposite orders, each by more than any stated margin, and it's otherwise too close to tell if one is within that margin. Signs are counted likewise. A percentage is null where the mean size is within the margin. Agreement between methods doesn't show that they're right.", "quantities": [{"quantity": "1000 over the mean static permittivity", "methods_and_checks": ["DFT in VASP at 0 K, in small ordered cells, from structures that the learned potential PET-MAD proposed. Each functional has its own relaxations. A ferroelectric cell's permittivity is that of one frozen domain. So a dopant or strain that makes it more polar can lower it here, and yet raise it at room temperature, by bringing the Curie point nearer. No such permittivity has a check against measurements. Of the checks against measurements that bear on such cells, r²SCAN+rVV10 passed 2 and missed 3, as the members' records say. It missed the check of changes with doping and alloying. A doped cell is one arrangement in one shape of cell, either of which can decide the sign of a change. Undoped CaTiO₃'s permittivity in r²SCAN+rVV10 is about 290 to 590 along its axes, against a measured 170 at room temperature (quoted by Železný and others)."], "members": [{"member": "4 Al for Ti", "note": "As the cell repeats, its added La and Al atoms form an endless network of sites under 4 Å apart. By formal charges, its ions' shifts give a polarisation in µC/cm² of 0.8 in r²SCAN+rVV10, 1.1 in PBEsol and 0.8 in the LDA. Its own record lists a doubt.", "r²SCAN+rVV10": 22.6, "PBEsol": 20.9, "LDA": 24.2}, {"member": "4 Ga for Ti", "note": "As the cell repeats, its added La and Ga atoms form an endless network of sites under 4 Å apart. By formal charges, its ions' shifts give a polarisation in µC/cm² of 1 in r²SCAN+rVV10, 1.5 in PBEsol and 0.9 in the LDA. Its own record lists a doubt.", "r²SCAN+rVV10": 15.6, "PBEsol": 13.3, "LDA": 19.2}, {"member": "4 Sc for Ti", "note": "As the cell repeats, its added La and Sc atoms form an endless network of sites under 4 Å apart. By formal charges, its ions' shifts give a polarisation in µC/cm² of 4.9 in r²SCAN+rVV10, 6.2 in PBEsol and 3.7 in the LDA. Its own record lists a doubt.", "r²SCAN+rVV10": 11.2, "PBEsol": 17.6, "LDA": 9.1}], "agreement": {"margin": 0.4, "all methods": {"on_each_member's_sign": {"agree": 3, "disagree": 0}, "on_each_pair's_order": {"agree": 2, "disagree": 1}}, "PBEsol against r²SCAN+rVV10": {"on_each_member's_sign": {"agree": 3, "disagree": 0}, "on_each_pair's_order": {"agree": 2, "disagree": 1}, "mean_difference": 0.8, "mean_absolute_difference_as_percent_of_the_mean_size": 21.1, "mean_absolute_difference_in_changes_between_members_as_percent_of_their_mean_size": 76.3}, "LDA against r²SCAN+rVV10": {"on_each_member's_sign": {"agree": 3, "disagree": 0}, "on_each_pair's_order": {"agree": 3, "disagree": 0}, "mean_difference": 1.03, "mean_absolute_difference_as_percent_of_the_mean_size": 14.8, "mean_absolute_difference_in_changes_between_members_as_percent_of_their_mean_size": 50.0}}}, {"quantity": "the permittivity between fields of ±1 MV/cm along the most polarisable axis", "methods_and_checks": ["DFT in VASP at 0 K, in small ordered cells, from structures that the learned potential PET-MAD proposed. Each functional has its own relaxations. Of the checks against measurements that bear on such cells, r²SCAN+rVV10 passed none and missed 1, as the members' records say. A doped cell is one arrangement in one shape of cell, either of which can decide the sign of a change."], "members": [{"member": "4 Al for Ti", "note": "As the cell repeats, its added La and Al atoms form an endless network of sites under 4 Å apart. Its own record lists a doubt.", "r²SCAN+rVV10": 47.0, "PBEsol": 50.4, "LDA": 43.9}, {"member": "4 Ga for Ti", "note": "As the cell repeats, its added La and Ga atoms form an endless network of sites under 4 Å apart. Its own record lists a doubt.", "r²SCAN+rVV10": 66.6, "PBEsol": 75.0, "LDA": 58.8}, {"member": "4 Sc for Ti", "note": "As the cell repeats, its added La and Sc atoms form an endless network of sites under 4 Å apart. The field switches it in r²SCAN+rVV10 and PBEsol. Its own record lists a doubt.", "r²SCAN+rVV10": 84.4, "PBEsol": 90.0, "LDA": 76.2}], "agreement": {"margin": 2.3, "all methods": {"on_each_member's_sign": {"agree": 3, "disagree": 0}, "on_each_pair's_order": {"agree": 3, "disagree": 0}}, "PBEsol against r²SCAN+rVV10": {"on_each_member's_sign": {"agree": 3, "disagree": 0}, "on_each_pair's_order": {"agree": 3, "disagree": 0}, "mean_difference": 5.8, "mean_absolute_difference_as_percent_of_the_mean_size": 8.8, "mean_absolute_difference_in_changes_between_members_as_percent_of_their_mean_size": 13.4}, "LDA against r²SCAN+rVV10": {"on_each_member's_sign": {"agree": 3, "disagree": 0}, "on_each_pair's_order": {"agree": 3, "disagree": 0}, "mean_difference": -6.37, "mean_absolute_difference_as_percent_of_the_mean_size": 9.6, "mean_absolute_difference_in_changes_between_members_as_percent_of_their_mean_size": 13.6}}}, {"quantity": "the gap, in eV", "methods_and_checks": ["DFT in VASP at 0 K, in small ordered cells, from structures that the learned potential PET-MAD proposed. Each functional has its own relaxations, but for the hybrids and any G₀W₀, which are on the r²SCAN+rVV10 structures. Of the checks against measurements that bear on such cells, HSE06 passed 1 and missed none, as the members' records say. A doped cell is one arrangement in one shape of cell, either of which can decide the sign of a change."], "members": [{"member": "4 Al for Ti", "note": "As the cell repeats, its added La and Al atoms form an endless network of sites under 4 Å apart. Its own record lists a doubt.", "r²SCAN+rVV10": 2.82, "PBEsol": 2.49, "LDA": 2.5, "HSE06": 4.0, "dielectric-dependent hybrid": 4.19}, {"member": "4 Ga for Ti", "note": "As the cell repeats, its added La and Ga atoms form an endless network of sites under 4 Å apart. Its own record lists a doubt.", "r²SCAN+rVV10": 3.04, "PBEsol": 2.69, "LDA": 2.68, "HSE06": 4.23, "dielectric-dependent hybrid": 4.36}, {"member": "4 Sc for Ti", "note": "As the cell repeats, its added La and Sc atoms form an endless network of sites under 4 Å apart. Its own record lists a doubt.", "r²SCAN+rVV10": 2.9, "PBEsol": 2.55, "LDA": 2.42, "HSE06": 4.09, "dielectric-dependent hybrid": 4.21}], "agreement": {"margin": 0.02, "all methods": {"on_each_member's_sign": {"agree": 3, "disagree": 0}, "on_each_pair's_order": {"agree": 2, "disagree": 1}}, "PBEsol against r²SCAN+rVV10": {"on_each_member's_sign": {"agree": 3, "disagree": 0}, "on_each_pair's_order": {"agree": 3, "disagree": 0}, "mean_difference": -0.343, "mean_absolute_difference_as_percent_of_the_mean_size": 11.8, "mean_absolute_difference_in_changes_between_members_as_percent_of_their_mean_size": 9.1}, "LDA against r²SCAN+rVV10": {"on_each_member's_sign": {"agree": 3, "disagree": 0}, "on_each_pair's_order": {"agree": 2, "disagree": 1}, "mean_difference": -0.387, "mean_absolute_difference_as_percent_of_the_mean_size": 13.2, "mean_absolute_difference_in_changes_between_members_as_percent_of_their_mean_size": 72.7}, "HSE06 against r²SCAN+rVV10": {"on_each_member's_sign": {"agree": 3, "disagree": 0}, "on_each_pair's_order": {"agree": 3, "disagree": 0}, "mean_difference": 1.19, "mean_absolute_difference_as_percent_of_the_mean_size": 40.6, "mean_absolute_difference_in_changes_between_members_as_percent_of_their_mean_size": 4.5}, "dielectric-dependent hybrid against r²SCAN+rVV10": {"on_each_member's_sign": {"agree": 3, "disagree": 0}, "on_each_pair's_order": {"agree": 2, "disagree": 0, "too_close_to_tell": 1}, "mean_difference": 1.33, "mean_absolute_difference_as_percent_of_the_mean_size": 45.7, "mean_absolute_difference_in_changes_between_members_as_percent_of_their_mean_size": 27.3}}}]}